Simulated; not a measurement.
{"formula": "AgCl", "space_group": "Fm-3m", "property": "relaxed structure and ground state", "method": {"name": "MS2", "program": "VASP 6.6.1", "in_general": "The crystal is relaxed with density functional theory in VASP, a plane-wave PAW code, using MS2, a meta-GGA functional, with spin. DFT starts from a learned potential's guess (PET-MAD or PET-OMat) where that lies near the starting structure, and from the starting structure too where the guess goes far. A few collinear magnetic orders are tried wherever a moment survives, and the relaxation keeps the starting symmetry unless such an order lowers it. All this is at 0 K, for perfectly ordered crystals, without zero-point energy, spin–orbit coupling, a Hubbard U or long-range dispersion forces. VASP gives the energies, forces and stresses, and our own optimiser moves the atoms and the cell, with the stress corrected for the finite cutoff. In our tests, runs on one structure settled in states up to 0.17 eV per atom apart, and volumes were up to 8% too small."}, "structure": {"cell": {"a": 5.536}, "sites": [["Ag", "4a", 0, 0, 0], ["Cl", "4b", 0.5, 0.5, 0.5]], "relaxed_in": "MS2", "starting_structure": "a measured one from the Crystallography Open Database", "before_relaxation": {"space_group": "Fm-3m", "cell": {"a": 5.546}, "sites": [["Ag", "4a", 0, 0, 0], ["Cl", "4b", 0.5, 0.5, 0.5]]}}, "values": {"volume_Å3_per_atom": 21.21, "density_g_per_cm3": 5.61, "formation_energy_eV_per_atom": -0.388, "band_gap_eV": 1.2, "least_direct_gap_eV": 3.31, "magnetic_order": "none"}, "measured": ["Measured at an unlisted temperature: a = 5.546 Å (Hull and Keen, Physical Review B, 1999; COD 9011666). The relaxed volume is 0.5% smaller."], "notes_on_the_results": {"notes": ["Relaxed AgCl: space group Fm-3m, 2 atoms in the primitive cell, 21.21 Å³ per atom, 5.61 g/cm³", "Neighbours: Ag has 6 Cl at 2.77 Å [AgCl₆ octahedron]. Cl has 6 Ag at 2.77 Å. The shortest Ag–Ag distance is 3.91 Å.", "Formation energy: −0.388 eV per atom, from fcc Ag (space group Fm-3m) and Cl₂ molecules.", "Magnetism: no moments survive from a start with parallel spins.", "Band gap (MS2): 1.20 eV, indirect, from L to Γ. The least direct gap is 3.31 eV, at a point near k = (0.1, 0.1, 0). Here k is in the reciprocal axes of the conventional cell."]}, "run_times": {"this_calculation": ["VASP, MS2 single point, 2 runs (2 atoms): 29 s (8×8×8 k-mesh) and 30 s (5×5×5 k-mesh, spin-polarised, light settings) on 4 vCPUs (AMD EPYC).", "The learned potential PET-OMat, finite-difference Hessian to precondition DFT's relaxation (2 atoms): 8 s on 4 vCPUs (AMD EPYC).", "VASP, MS2 relaxation (2 atoms, 5×5×5 k-mesh, 3 steps): 51 s on 4 vCPUs (AMD EPYC).", "VASP, MS2 single point with band energies (2 atoms, 6×6×6 k-mesh, bands at 143 k-points): 2.4 min on 4 vCPUs (AMD EPYC).", "Together these used 17 vCPU-minutes."]}}